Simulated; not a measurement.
{"fragment": "Al(CH3CH(CH2)CH3)Cl", "formula": "AlC4H9Cl", "abbreviations": {"CH3CH(CH2)CH3": "isobutyl, C4H9"}, "face": "Al₃Ta(110)", "about": "Part of a network of reactions for the thermal atomic layer deposition of Al3Ta on itself. The slab was cut from the crystal at rev-vdW-DF2's lattice (a = 3.846, c = 8.550 Å), and is 8.1 Å thick, with its lowest 57% of atoms held and Al outermost. In rev-vdW-DF2 it had the lowest surface energy of 23 endings of 9 low-index faces that aren't polar, each in its smallest cell, at chemical potentials midway between those of the film's equilibria with its two neighbouring solids. In rev-vdW-DF2's tests of this slab with Cl, CO and an adatom, a finer k-mesh than the energies' moved an energy of adsorption by up to 0.01 eV (0.7%), a wider cell (where the site was the same) by 0.01 eV (0.6%), and more held layers by 0.04 eV (2.3%), where the percentages are of those energies' mean size.", "method": "Plane-wave PAW DFT. rev-vdW-DF2 made the structures and vibrations, from starts that learned potentials proposed, and r²SCAN+rVV10, optB88-vdW and RPBE are single points on those structures. optB88-vdW is close kin to rev-vdW-DF2, so their agreement shows little, and RPBE has no dispersion, so it binds large fragments too weakly. A star marks what is adsorbed. Each fragment is alone in its cell on a clean face, where a film that grows is crowded and rough. Energies are electronic, with no zero-point energy unless they say so. The slab is Al66Ta18, with its lowest 48 atoms held, in a cell of 1.40 nm² by 27.5 Å, with a dipole correction. Its k-mesh is 2×2 shifted for structures and 3×3 for energies, which are extrapolated from a Gaussian smearing of 0.2 eV. Each energy had a search for lower electronic states. rev-vdW-DF2's also tested for a magnet, and the other methods have spin only where it found one. Free molecules and solids were relaxed in rev-vdW-DF2 too, in cells and meshes of their own, and each method has one cutoff for them and the slab. Atoms count as bonded within 1.22 times the sum of their covalent radii plus 0.1 Å, and hollows of different stacking aren't told apart. Wavenumbers are with the slab held still, so by the reduced mass the stretch of a bond to one of its atoms is too low, by up to about half where that atom is much the lighter.", "search": "The learned potential PET-MAD relaxed 112 starts, which were made by docking it at random sites. It then tried 96 changes to the lowest. Another learned potential relaxed 144 more starts. DFT relaxed 5 of the proposed structures.", "known_errors": ["Against 9 binding energies of H, O and small molecules on Ru, Rh and Ir, derived from measurements, the mean absolute error was 0.33 eV (29% of the mean size) in rev-vdW-DF2, 0.49 (43%) in r²SCAN+rVV10, 0.33 (29%) in optB88-vdW and 0.29 (25%) in RPBE. In rev-vdW-DF2, all of them were too strong. RPBE's error is mostly that of NH₃ and two alkanes, which it binds too weakly or not at all. In rev-vdW-DF2, 7 differences between them of over 0.2 eV (0.61 on average) were 25% off, and 100% had the right sign. So rev-vdW-DF2 missed our pass mark (0.2 eV and 25%, with differences under 50% off and 85% right in sign). Trends between faces are barely tested. No measured case had a halogen, a precursor or a large ligand, or was on Mo or a compound.", "In all 26 whole reactions that were checked against tabulated enthalpies (of metal halides, carbonyls and RuO₄), all four methods put the way from the gaseous precursor to the film too far uphill, by a mean 1.6 to 1.9 eV a molecule (47% to 57% of the mean size). Their spread doesn't show this error, and how it's shared among the steps is unknown.", "A random 75 early fragments were searched again, about three times as hard and from another seed. In rev-vdW-DF2 that found a state over 0.1 eV lower (3% of a mean formation energy) in 6 of them, by at most 0.8 eV. The larger ones among them had had about 50 to 65 starts on PET-MAD, where later ones have 112."], "first_starts_that_became_something_else_on_PET-MAD": {"Al(CH3CH(CH2)CH3)* + Cl*": 1}, "formation_energy_eV": {"reaction": "Al(solid) + 4 CH4(g) + HCl(g) → Al(CH3CH(CH2)CH3)Cl* + 4 H2(g)", "rev-vdW-DF2": 0.31, "r²SCAN+rVV10": 0.54, "optB88-vdW": 0.13, "RPBE": 1.71, "range": "1.58 eV, 235% of their mean size (0.41 eV without RPBE)", "signs": "agree"}, "in_rev-vdW-DF2": {"bonded": "Al to 4 Al and 1 Ta; Cl to 1 Al", "bonds_to_the_slab_Å": {"Al1–Ta(s)": [2.69], "Al1–Al(s)": [2.85, 2.95, 3.01, 3.12], "Cl15–Al(s)": [2.43]}, "own_bonds_Å": {"Al1–C2": 1.99, "C2–C5": 1.54, "C5–C7": 1.53, "C5–C11": 1.53, "Al1–Cl15": 2.34}, "bader_charge_e": -0.34, "bader_charges_e": {"Al1": 1.28, "C2": -0.68, "C5": 0.08, "C7": 0.02, "C11": 0.03, "Cl15": -0.88}, "work_function_eV": {"clean": 4.01, "with_it": 3.97}, "d_band_centre_of_the_bonded_atoms_when_clean_eV": 0.47, "largest_move_of_a_slab_atom_Å": 0.11, "wavenumbers_cm-1": "25 33 54 62 74 83 136 162 182 209 237 264 309 344 374 418 619 657 798 888 930 939 986 1042 1140 1155 1180 1277 1298 1347 1365 1384 1421 1435 1445 1446 2724 2887 2893 2923 2940 2961 2990 2994 3000", "poses_and_their_eV_above_it_on_the_structures_mesh": [["Al to 4 Al and 1 Ta; Cl to 1 Al", 0.0], ["Al to 4 Al and 1 Ta; Cl to 1 Al", 0.05]], "structure_Å": "Al1 0.00 0.00 1.46; C2 1.04 0.74 2.98; H3 2.11 0.58 2.74; H4 0.84 0.14 3.89; C5 0.79 2.23 3.28; H6 0.90 2.81 2.33; C7 -0.64 2.46 3.77; H8 -0.83 1.91 4.70; H9 -0.84 3.53 3.95; H10 -1.39 2.11 3.03; C11 1.81 2.80 4.26; H12 1.76 2.28 5.23; H13 1.64 3.88 4.44; H14 2.84 2.68 3.87; Cl15 -1.51 -1.50 2.45; Ta(s) -0.16 0.10 -1.22; Al(s) 1.24 -2.08 -0.04; Al(s) -1.55 2.27 -0.01; Al(s) -1.58 -2.07 0.09; Al(s) 1.23 2.30 -0.06"}, "run_times": ["a search for a fragment's poses with the learned potential PET-MAD (99 atoms): 615 s on 16 vCPUs (Intel Xeon).", "relaxations with a learned potential, and not DFT (99 atoms): 23 s on one shared H100.", "rev-vdW-DF2 relaxation of a slab, 6 runs (84 to 99 atoms): 35 to 844 s each on 16 vCPUs (AMD EPYC, Intel Xeon).", "rev-vdW-DF2 single point on a slab, with a search for lower electronic states, 3 runs (84 to 99 atoms): 17 to 818 s each on 16 vCPUs (AMD EPYC, Intel Xeon).", "r²SCAN+rVV10 single point on a slab, with a search for lower electronic states, 2 runs (84 to 99 atoms): 101 to 178 s each on 16 vCPUs (AMD EPYC).", "optB88-vdW single point on a slab, with a search for lower electronic states, 2 runs (84 to 99 atoms): 38 to 50 s each on 16 vCPUs (AMD EPYC).", "RPBE single point on a slab, with a search for lower electronic states, 2 runs (84 to 99 atoms): 43 to 45 s each on 16 vCPUs (AMD EPYC).", "rev-vdW-DF2 force constants of an adsorbate by finite differences in the DFT code, 3 runs (99 atoms): 573 to 652 s each on 16 vCPUs (AMD EPYC)."]}